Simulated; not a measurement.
{"formula": "MgZn3Se4", "space_group": "P-43m", "property": "a dopant's or impurity's charge states, levels and formation energy", "of": {"defect": "Rh on Zn's site"}, "series": ["Guests on Zn's site in MgZn3Se4 (P-43m)", "Rh on Zn's site in different crystals"], "results": {"r²SCAN": {"method": {"name": "r²SCAN supercell at one k-point, searched from several starting structures in PBEsol, corrected for its size, and set against HSE06's band edges, with the energies of the states that are stable or nearly so from a larger supercell of 96 atoms", "program": "VASP 6.6.1 for the supercells and the alignment of the band edges, and our DFT code for the host's permittivities, gap in HSE06 and competing phases, with our own scripts for the search, the relaxations and the size correction", "known_error": "As it's run here, against 33 measured levels of 4d and 5d metals on a site (21 in Si or Ge), this method was 0.18 eV off on average, or 14% of the gap (35% at worst), and mostly too high, where guessing mid-gap is 26% off. Any that it didn't find in the gap (5) count as at its edge. That passed our mark. The tests of the method as it's run here weren't blind: the calculation, and our rules for which values count, were refined after results on those cases had been seen, though nothing was fitted to them. Formation energies were checked only for 8 interstitial 3d metals in Si, and were 0.43 eV (16%) from measured ones on average, and mostly too low.", "formation_energies": "They are VASP's, all lowered by 0.01 eV, which is our DFT code's difference from it on single points at a charge of 0, each with its own elements. That is because VASP's PAW files here are lighter."}, "values": {"host_band_gap_in_HSE06_eV": 2.64, "stable_charges": [2, 1, 0, -1], "transition_levels": [{"charges": "+2/+1", "above_valence_band_eV": 0.18, "below_conduction_band_eV": 2.46}, {"charges": "+1/0", "above_valence_band_eV": 0.59, "below_conduction_band_eV": 2.05}, {"charges": "0/-1", "above_valence_band_eV": 2.15, "below_conduction_band_eV": 0.49}], "formation_energy_with_fermi_level_at_valence_band_top_eV": {"+3": 1.3, "+2": 0.87, "+1": 1.05, "0": 1.64, "-1": 3.79, "-2": 6.99}, "formation_energy_with_fermi_level_in_mid_gap_eV": 1.64, "growth_for_these_energies": {"favours_the_defect": "most", "chemical_potentials_from_elements_at_0_K_eV": {"Rh": -0.02, "Zn": -0.85}, "in_equilibrium_with": ["the phases into which the crystal would decompose, in its place", "solid RhZn from the Materials Project", "solid Rh₃Se₄ (structure by analogy)", "solid ZnSe from the Materials Project"]}, "unpaired_electrons": {"+2": 1, "+1": 2, "0": 3, "-1": 2}, "capture_of_a_carrier": {"charge_before": 1, "captures": "electron", "zero_phonon_line_eV": 2.05, "relaxation_energy_eV": 0.35, "mean_phonon_energy_meV": 23, "huang_rhys_factor": 15.2, "classical_barrier_to_nonradiative_capture_eV": 2.09, "emission_peak_if_radiative_eV": 1.7, "emission_width_at_300_K_eV": 0.32}}, "bader_charges": {"method": "Bader's partition of r²SCAN's density in our DFT code, on VASP's structures and spins, in units of e. They are usually much smaller than formal charges.", "by_the_cell's_charge": {"+2": {"guest": 0.41, "atom_that_it_replaces": 0.84, "nearest_neighbours": [{"element": "Se", "count": 4, "mean_charge": -0.71, "in_the_perfect_crystal": -1.04}]}, "+1": {"guest": 0.43, "atom_that_it_replaces": 0.84, "nearest_neighbours": [{"element": "Se", "count": 4, "mean_charge": -0.82, "in_the_perfect_crystal": -1.04}]}, "0": {"guest": 0.45, "atom_that_it_replaces": 0.84, "nearest_neighbours": [{"element": "Se", "count": 4, "mean_charge": -0.94, "in_the_perfect_crystal": -1.04}]}, "−1": {"guest": 0.22, "atom_that_it_replaces": 0.84, "nearest_neighbours": [{"element": "Se", "count": 4, "mean_charge": -1.0, "in_the_perfect_crystal": -1.04}]}}}, "second_code": {"method": "Our DFT code repeated the stable states in r²SCAN as single points on VASP's structures and spins, with its own PAW files and its own energies of the elements. It then searched each for a lower electronic state, with the spin free and the atoms held. The structures, the band edges, any change in a larger supercell and any hydrogen-like estimate are taken from the first calculation, so those aren't checked.", "levels_above_valence_band": {"(+2/+1)": {"VASP_eV": 0.18, "dft_eV": 0.18, "difference_as_percent_of_the_gap": -0.1}, "(+1/0)": {"VASP_eV": 0.59, "dft_eV": 0.58, "difference_as_percent_of_the_gap": -0.3}, "(0/−1)": {"VASP_eV": 2.15, "dft_eV": 2.13, "difference_as_percent_of_the_gap": -0.7}}, "formation_energy_from_the_elements_in_mid_gap": {"VASP_eV": 2.49, "dft_eV": 2.48, "difference_as_percent": -0.6}, "search_by_charge": {"+2": "It found no state more than 0.05 eV lower.", "+1": "It found no state more than 0.05 eV lower.", "0": "It found no state more than 0.05 eV lower.", "−1": "It found no state more than 0.05 eV lower."}}}, "HSE06": {"method": {"name": "HSE06 supercell at one k-point, with the atoms relaxed from where r²SCAN left them after a search in PBEsol, and corrected for its size, with r²SCAN's changes of energy in a larger supercell of 96 atoms", "program": "Our DFT code, after the semilocal runs in VASP 6.6.1, with our own scripts for the search, the relaxations and the size correction", "known_error": "As it's run here, against 33 measured levels of 4d and 5d metals on a site (21 in Si or Ge), this method was 0.12 eV off on average, or 10% of the gap (32% at worst), and mostly too high, where guessing mid-gap is 26% off. Any that it didn't find in the gap (6) count as at its edge. That passed our mark. The tests of the method as it's run here weren't blind: the calculation, and our rules for which values count, were refined after results on those cases had been seen, though nothing was fitted to them."}, "values": {"host_band_gap_eV": 2.64, "stable_charges": [1, 0, -1], "transition_levels": [{"charges": "+1/0", "above_valence_band_eV": 0.39, "below_conduction_band_eV": 2.25}, {"charges": "0/-1", "above_valence_band_eV": 2.07, "below_conduction_band_eV": 0.57}], "capture_of_a_carrier": {"charge_before": -1, "captures": "hole", "zero_phonon_line_eV": 2.07, "relaxation_energy_eV": 0.37, "mean_phonon_energy_meV": 20, "huang_rhys_factor": 18.3, "classical_barrier_to_nonradiative_capture_eV": 1.96, "emission_peak_if_radiative_eV": 1.7, "emission_width_at_300_K_eV": 0.33}}}, "DD-RSH-CAM": {"method": {"name": "DD-RSH-CAM supercell at one k-point, with the atoms relaxed from where r²SCAN left them after a search in PBEsol, and corrected for its size, with r²SCAN's changes of energy in a larger supercell of 96 atoms", "program": "Our DFT code, after the semilocal runs in VASP 6.6.1, with our own scripts for the search, the relaxations and the size correction", "known_error": "As it's run here, against 31 measured levels of 4d and 5d metals on a site (21 in Si or Ge), this method was 0.17 eV off on average, or 13% of the gap (32% at worst), and mostly too high, where guessing mid-gap is 25% off. Any that it didn't find in the gap (6) count as at its edge. That passed our mark. It gave no value for 2 more. The tests of the method as it's run here weren't blind: the calculation, and our rules for which values count, were refined after results on those cases had been seen, though nothing was fitted to them."}, "values": {"host_band_gap_eV": 3.37, "stable_charges": [2, 1, 0, -1], "transition_levels": [{"charges": "+2/+1", "above_valence_band_eV": 0.03, "below_conduction_band_eV": 3.34}, {"charges": "+1/0", "above_valence_band_eV": 0.38, "below_conduction_band_eV": 3.0}, {"charges": "0/-1", "above_valence_band_eV": 2.49, "below_conduction_band_eV": 0.88}], "capture_of_a_carrier": {"charge_before": -1, "captures": "hole", "zero_phonon_line_eV": 2.49, "relaxation_energy_eV": 0.38, "mean_phonon_energy_meV": 21, "huang_rhys_factor": 17.9, "classical_barrier_to_nonradiative_capture_eV": 2.93, "emission_peak_if_radiative_eV": 2.11, "emission_width_at_300_K_eV": 0.34}}}}, "agreement": "The functionals r²SCAN, HSE06 and DD-RSH-CAM agree that this defect can turn positive (a donor level) or negative (an acceptor level), but not on its charges: in r²SCAN and DD-RSH-CAM it is stable at a charge of +2, +1, 0 and −1; in HSE06 at +1, 0 and −1. A level counts here however deep it is, and needn't dope the crystal. Of the levels that can be compared, (+1/0) differs most: r²SCAN, HSE06 and DD-RSH-CAM put it 22%, 15% and 11% of the way up their gaps, and differ by 11% of the gap. These results aren't independent: the hybrids start from r²SCAN's structures and spins, or from each other's, and try no other charge, and r²SCAN takes HSE06's band edges.", "formation_energy_from_the_elements_in_mid_gap": {"about": "The guest comes from its element at 0 K, and any atom that it replaces returns to its own, so no compound limits their chemical potentials. The Fermi level is in the middle of HSE06's gap, and each method has its own lowest charge there. The elements have r²SCAN's structures and magnetic orders in each method, but for weak moments and moves worth under 0.05 eV, and any change that r²SCAN found in a larger supercell is added in each. Unless it's noted otherwise, the r²SCAN and rev-vdW-DF2 values are VASP's, shifted by our DFT code's difference from it on single points in r²SCAN. The HSE06 value comes from the same code and supercells as its levels, with no dispersion forces. The rev-vdW-DF2 value comes from single points in VASP on r²SCAN's structures and spins, at each charge within 0.5 eV of the lowest in r²SCAN. HSE06's and rev-vdW-DF2's formation energies haven't been checked against measurements. HSE06's value rests on elemental Rh, and a hybrid is poorly suited to a metal with partly filled d bands.", "r²SCAN": {"program": "VASP, shifted towards our DFT code", "charge": 0, "energy_eV": 2.48}, "HSE06": {"program": "our DFT code", "charge": 0, "energy_eV": 2.03, "by_charge_with_fermi_level_at_valence_band_top_eV": {"+1": 1.64, "0": 2.03, "−1": 4.1}}, "rev-vdW-DF2": {"program": "VASP, shifted towards our DFT code", "charge": 0, "energy_eV": 2.82}, "agreement": {"on_the_sign": "they agree", "spread_eV": 0.79, "spread_as_percent_of_the_mean_size": 32}}, "explaining_quantities": {"about": "These are for the first supercell, and the charges that came out stable, except those whose energy is only an estimate. Each functional relaxes from the last one's structure, and stops once it's predicted to gain under 8 meV more (16 in r²SCAN, after its first step), so distances may be a few hundredths of an Å off its own minimum, or still the last one's. One k-point can split bonds that should be equal, by as much as 6% for a soft centre in a narrow gap, and so a splitting of that size doesn't show a real distortion. A guest's move off its site may be false too. Orbitals are Kohn–Sham ones at the supercell's one k-point, which misses the band edges, and count from that functional's own valence-band top with no correction for the cell's charge, so they aren't transition levels. The nearest atoms needn't all be bonded.", "host_band_edges_on_r²SCAN's_structure_with_the_mean_potentials_aligned": {"r²SCAN": {"valence_band_top_eV": 0.0, "conduction_band_bottom_eV": 2.12}, "HSE06": {"valence_band_top_eV": -0.35, "conduction_band_bottom_eV": 2.29}}, "host_static_permittivity_in_r²SCAN_principal_values": [8.8, 8.8, 8.8], "r²SCAN": {"moments_and_shares": "within VASP's atomic spheres", "nearest_atoms_of_the_replaced_atom_Å": {"Se": [2.46, 2.46, 2.47, 2.47]}, "by_charge": {"+2": {"nearest_atoms_Å": {"Se": [2.4, 2.4, 2.41, 2.42]}, "guest_off_its_site_Å": 0.02, "largest_move_of_a_host_atom_Å": 0.15, "the_cell's_moment_μB": 1, "moment_on_the_guest_μB": 0.57, "highest_filled_orbital": {"eV": -0.14, "percent_on_the_guest": 36}, "lowest_empty_orbital": {"eV": 0.3, "percent_on_the_guest": 48}}, "+1": {"nearest_atoms_Å": {"Se": [2.45, 2.46, 2.46, 2.46]}, "guest_off_its_site_Å": 0.02, "largest_move_of_a_host_atom_Å": 0.15, "the_cell's_moment_μB": 2, "moment_on_the_guest_μB": 1.22, "highest_filled_orbital": {"eV": 0.05, "percent_on_the_guest": 41}, "lowest_empty_orbital": {"eV": 0.51, "percent_on_the_guest": 48}}, "0": {"nearest_atoms_Å": {"Se": [2.52, 2.52, 2.52, 2.52]}, "guest_off_its_site_Å": 0.01, "largest_move_of_a_host_atom_Å": 0.06, "the_cell's_moment_μB": 3, "moment_on_the_guest_μB": 1.91, "highest_filled_orbital": {"eV": 0.28, "percent_on_the_guest": 44}, "lowest_empty_orbital": {"eV": 1.54, "percent_on_the_guest": 74}}, "-1": {"nearest_atoms_Å": {"Se": [2.5, 2.51, 2.58, 2.58]}, "guest_off_its_site_Å": 0.29, "largest_move_of_a_host_atom_Å": 0.22, "the_cell's_moment_μB": 2, "moment_on_the_guest_μB": 1.46, "highest_filled_orbital": {"eV": 1.57, "percent_on_the_guest": 76}, "lowest_empty_orbital": {"eV": 2.59, "percent_on_the_guest": 79}}}}, "HSE06": {"moments_and_shares": "Hirshfeld's and Voronoi's, in our DFT code", "nearest_atoms_of_the_replaced_atom_Å": {"Se": [2.46, 2.46, 2.47, 2.47]}, "by_charge": {"+1": {"nearest_atoms_Å": {"Se": [2.42, 2.42, 2.42, 2.42]}, "guest_off_its_site_Å": 0.01, "largest_move_of_a_host_atom_Å": 0.14, "the_cell's_moment_μB": 2, "moment_on_the_guest_μB": 1.23, "highest_filled_orbital": {"eV": -0.06, "percent_on_the_guest": 24}, "lowest_empty_orbital": {"eV": 1.1, "percent_on_the_guest": 38}}, "0": {"nearest_atoms_Å": {"Se": [2.5, 2.5, 2.5, 2.5]}, "guest_off_its_site_Å": 0.01, "largest_move_of_a_host_atom_Å": 0.03, "the_cell's_moment_μB": 3, "moment_on_the_guest_μB": 1.99, "highest_filled_orbital": {"eV": 0.13, "percent_on_the_guest": 26}, "lowest_empty_orbital": {"eV": 2.33, "percent_on_the_guest": 60}}, "-1": {"nearest_atoms_Å": {"Se": [2.49, 2.49, 2.57, 2.57]}, "guest_off_its_site_Å": 0.29, "largest_move_of_a_host_atom_Å": 0.2, "the_cell's_moment_μB": 2, "moment_on_the_guest_μB": 1.52, "highest_filled_orbital": {"eV": 1.33, "percent_on_the_guest": 57}, "lowest_empty_orbital": {"eV": 3.52, "percent_on_the_guest": 56}}}}, "DD-RSH-CAM": {"moments_and_shares": "Hirshfeld's and Voronoi's, in our DFT code", "nearest_atoms_of_the_replaced_atom_Å": {"Se": [2.47, 2.47, 2.47, 2.47]}, "by_charge": {"+2": {"nearest_atoms_Å": {"Se": [2.36, 2.36, 2.38, 2.38]}, "guest_off_its_site_Å": 0.04, "largest_move_of_a_host_atom_Å": 0.19, "the_cell's_moment_μB": 1, "moment_on_the_guest_μB": 0.76, "highest_filled_orbital": {"eV": -0.37, "percent_on_the_guest": 12}, "lowest_empty_orbital": {"eV": 1.27, "percent_on_the_guest": 33}}, "+1": {"nearest_atoms_Å": {"Se": [2.42, 2.42, 2.43, 2.43]}, "guest_off_its_site_Å": 0.01, "largest_move_of_a_host_atom_Å": 0.14, "the_cell's_moment_μB": 2, "moment_on_the_guest_μB": 1.48, "highest_filled_orbital": {"eV": -0.2, "percent_on_the_guest": 15}, "lowest_empty_orbital": {"eV": 1.38, "percent_on_the_guest": 32}}, "0": {"nearest_atoms_Å": {"Se": [2.51, 2.51, 2.51, 2.51]}, "guest_off_its_site_Å": 0.0, "largest_move_of_a_host_atom_Å": 0.05, "the_cell's_moment_μB": 3, "moment_on_the_guest_μB": 2.18, "highest_filled_orbital": {"eV": -0.05, "percent_on_the_guest": 16}, "lowest_empty_orbital": {"eV": 3.28, "percent_on_the_guest": 62}}, "-1": {"nearest_atoms_Å": {"Se": [2.52, 2.52, 2.59, 2.59]}, "guest_off_its_site_Å": 0.29, "largest_move_of_a_host_atom_Å": 0.22, "the_cell's_moment_μB": 2, "moment_on_the_guest_μB": 1.65, "highest_filled_orbital": {"eV": 1.22, "percent_on_the_guest": 53}, "lowest_empty_orbital": {"eV": 4.6, "percent_on_the_guest": 44}}}}}, "structure": {"host": {"relaxed_in": "r²SCAN", "relaxed_by": "our DFT code", "cell": {"a": 5.738}, "sites": [["Mg", "1a", 0, 0, 0], ["Zn", "3c", 0, 0.5, 0.5], ["Se", "4e", 0.2562, 0.2562, 0.2562]], "starting_structure": "an ordered model of a disordered alloy, made by putting other elements into a structure from the Materials Project or the Crystallography Open Database and relaxing it with the learned potential PET-OMat"}, "defect_in_r²SCAN": {"supercell_vectors_Å": [[-5.738, -5.738, 5.738], [-5.738, 5.738, 5.738], [-5.738, 0.0, -11.475]], "the_16_nearest_atoms_from_the_guest_by_charge_Å": {"+2": [["Se", 1.51, 1.34, 1.3], ["Se", -1.51, 1.34, -1.3], ["Se", -1.55, -1.28, 1.34], ["Se", 1.55, -1.28, -1.34], ["Mg", 0.05, -2.78, 2.82], ["Mg", -0.05, -2.79, -2.82], ["Mg", 0.0, 2.86, -2.85], ["Mg", -0.01, 2.86, 2.85], ["Zn", -2.95, -2.88, -0.09], ["Zn", 2.96, -2.88, 0.09], ["Zn", 2.95, -0.08, 2.91], ["Zn", -2.95, -0.08, -2.92], ["Zn", -2.95, 2.94, 0.09], ["Zn", 2.96, 2.93, -0.1], ["Zn", 2.97, 0.11, -2.93], ["Zn", -2.97, 0.11, 2.93]], "+1": [["Se", -1.52, 1.29, -1.43], ["Se", 1.53, 1.3, 1.43], ["Se", -1.52, -1.29, 1.43], ["Se", 1.52, -1.29, -1.44], ["Mg", 0.04, -2.82, 2.84], ["Mg", -0.03, -2.82, -2.85], ["Mg", 0.0, 2.82, 2.87], ["Mg", 0.01, 2.82, -2.87], ["Zn", -2.88, -2.83, -0.05], ["Zn", 2.89, -2.83, 0.04], ["Zn", -2.9, 2.82, 0.03], ["Zn", 2.9, 2.83, -0.04], ["Zn", 2.96, -0.07, 2.94], ["Zn", -2.95, -0.08, -2.95], ["Zn", -2.97, 0.05, 2.96], ["Zn", 2.97, 0.06, -2.96]], "0": [["Se", 1.51, 1.43, 1.42], ["Se", -1.51, 1.43, -1.43], ["Se", 1.51, -1.43, -1.43], ["Se", -1.51, -1.43, 1.43], ["Mg", -0.01, -2.87, -2.87], ["Mg", 0.02, -2.87, 2.86], ["Mg", 0.0, 2.87, 2.87], ["Mg", 0.0, 2.87, -2.87], ["Zn", -2.89, 2.87, 0.01], ["Zn", 2.89, 2.87, -0.01], ["Zn", 2.89, -0.01, 2.87], ["Zn", -2.89, 0.0, 2.88], ["Zn", -2.89, -0.01, -2.88], ["Zn", -2.89, -2.88, 0.0], ["Zn", 2.89, 0.0, -2.88], ["Zn", 2.89, -2.88, 0.0]], "-1": [["Se", 1.64, -1.12, -1.52], ["Se", -1.64, -1.12, 1.53], ["Se", -1.47, 1.64, -1.35], ["Se", 1.45, 1.64, 1.36], ["Mg", 0.0, -2.52, -2.83], ["Mg", -0.01, -2.52, 2.85], ["Zn", 2.92, -2.55, -0.03], ["Zn", -2.92, -2.55, 0.05], ["Zn", -2.87, 0.34, -2.83], ["Zn", 2.86, 0.34, 2.85], ["Zn", 2.97, 0.3, -2.93], ["Mg", -0.03, 3.11, -2.81], ["Zn", -2.97, 0.29, 2.94], ["Mg", 0.02, 3.11, 2.83], ["Zn", 2.85, 3.11, 0.03], ["Zn", -2.86, 3.11, -0.01]]}}}, "notes": {"on all the methods": ["Charges from +3 to −3 were calculated, in a supercell of 48 atoms whose images lie 9.9 Å apart. There, at one mean-value k-point, away from Γ, VASP relaxed 53 defect structures with PBEsol, and then, with r²SCAN, the best at each charge that the defect held. A relaxation stops, often at its first step in the second functional, once it is predicted to gain under 4 meV more in the first or 8 meV in the second (16 after its first step), and that gain is counted. One that runs out of steps may have up to 50 meV left. The size correction (after Kumagai and Oba) uses a static permittivity of 8.8. Of the structures in PBEsol, 20 began from random distortions, at charges of +3, +2, +1, 0 and −1. Where PBEsol left other forms near the best there, the lowest few were relaxed in r²SCAN too. Last, four in PBEsol began from the best structure of a nearby charge. That stage found no clearly lower state that is counted.", "Only the nearest neighbours are listed, so longer bonds may be left out.", "Every value leaves out spin–orbit coupling, which in r²SCAN narrows the host's gap by 0.12 eV (6%).", "The host was relaxed with its symmetry kept. On a coarser k-mesh that both codes took, VASP's gap with the supercell's PAW files differs from our DFT code's in HSE06 by −0.017 eV (−0.7%), and in DD-RSH-CAM by −0.040 eV (−1.2%).", "DD-RSH-CAM's share of exact exchange comes from the electronic permittivity in r²SCAN, and wasn't made self-consistent. Fitted to the screening in the random-phase approximation on r²SCAN's bands, its inverse range is 1.21 Å⁻¹.", "The search can still miss a lower structure. In 91 settled defects of a random sample, twelve further random starting structures at each charge that they held lowered the least energy at some Fermi level by over 0.1 eV in 11, in r²SCAN's first supercell. The median of those falls was 0.4 eV (17% of the gap), and the largest 1.9 eV. Counting unstable charges too, 27 of 424 states fell by over 0.1 eV. This record's values include no such further random structures.", "To scale any error here, 0.1 eV is 3.8% of this crystal's gap in HSE06. The tests and other runs of ours that the methods' notes cite mostly used earlier builds of the programs."], "on r²SCAN": ["Aligned by the mean electrostatic potential, HSE06's valence-band top lies 0.35 eV below r²SCAN's, and its conduction-band bottom 0.17 eV above r²SCAN's, whose gap is 2.12 eV with the supercell's settings. Unless it is said below, a deep level stays put while those edges move, so its depth changes by that edge's shift.", "With r²SCAN, VASP also relaxed the states that are stable or nearly so in a larger supercell, of 96 atoms whose images lie 14.1 Å apart, and corrected them likewise. That changed their energies by −0.15 eV at +2, −0.05 eV at +1, −0.03 eV at 0 and +0.01 eV at −1. The results include those changes, while the structures and the relaxation that follows a capture are the first cell's. Any other charge takes the change of the nearest one that was repeated. Counting from the valence-band top, the first cell alone gave (+2/+1) at 0.07 eV; (+1/0) at 0.58 eV; (0/−1) at 2.11 eV. A still larger cell might move (+2/+1) by up to as much again, either way.", "At a charge of +1, with two unpaired electrons and 74% of the atoms' spin on one Rh, it has 4 Se at 2.46 Å, where Zn had 4 Se at 2.46 Å. At a charge of 0, with three unpaired electrons and 77% of the atoms' spin on one Rh, it has 4 Se at 2.52 Å, where Zn had 4 Se at 2.46 Å. At a charge of +2, with one unpaired electron and 70% of the atoms' spin on one Rh, it has 4 Se at 2.41 Å, where Zn had 4 Se at 2.46 Å. At a charge of −1, with two unpaired electrons and 86% of the atoms' spin on one Rh, it has 4 Se at 2.50 to 2.58 Å, where Zn had 4 Se at 2.46 Å, and lies 0.3 Å off the site.", "These energies put the crystal 14 meV per atom above its competing phases of other formulas, which is within the functional's error, so it is taken as level with them, which narrows the chemical potentials' range or fixes them.", "At a charge of +1 the defect can capture an electron from the conduction-band bottom, which frees 2.05 eV. The atoms then move, by 3.7 amu^½ Å in mass-weighted distance, and give 0.35 eV to phonons, so the emission peaks at 1.70 eV. Of that relaxation, 0.10 eV is the correction for the cell's size, mostly for the ions' polarisation beyond it. The motion and its forces are only those within the cell. By the forces that set off that motion, the phonons' mean energy is 23 meV, and so the Huang–Rhys factor is 15. That makes the band 0.21 eV wide at half its height in the cold, and 0.32 eV at 300 K. The two states' parabolas cross 2.1 eV up, which is the classical barrier to capture without light. Any error in HSE06's gap passes into these energies. Stiff modes rule the phonons' mean energy, so the Huang–Rhys factor is a lower bound. This isn't the light of a transition within Rh's own d or f shells, which wasn't calculated. In our tests of an earlier version of this method in GaN, emission peaks were 0.15 to 0.9 eV too low, or 4 to 26% of its gap.", "Where Rh has a partly filled d or f shell, its levels are less sure, since r²SCAN misplaces such a shell. That near the valence-band top, and at so high a charge, (+2/+1) may not lie in the gap at all, given the error of the correction for the cell's size.", "With the Fermi level at the valence-band top, the formation energy is 10.92 eV at a charge of −3. By these runs that charge is never stable, and in a larger cell the defect may not keep it.", "At a charge of +3, where it isn't stable, the last carriers may be the band's own, which only so small a cell holds near the defect. The size correction reaches 1.9 eV in the first supercell, so the energy at a charge of +3 is less sure. The level (+2/+1) lies inside r²SCAN's own valence band, and would leave the gap if it moved with that edge to HSE06's. HSE06 often makes so wide a gap too narrow, by a few tenths of an eV or, in the widest, by over 2 eV, so levels may lie further from one edge or both than is given, and one just inside the true gap may be missed. The edges' error also passes into the formation energies of charged states, and of those with a shallow or localised carrier.", "The chemical potentials rest on energies at 0 K in r²SCAN, by our DFT code, of the elements, the host and any competing phases, each relaxed within its symmetry and searched for lower magnetic states in small cells. Those phases were picked from lists of known and predicted crystals by earlier calculations and learned potentials' estimates, so one may have been missed. Unmeasured cells that seem to be only the host with a little of the guest weren't counted.", "The potentials depend on a compound of which our lists have no measured structure. If it isn't really so stable, the defect would usually cost less."], "on HSE06": ["Our DFT code then relaxed the perfect cell and nine of the defect's structures in HSE06, on the same lattice. The perfect cell's atoms hardly moved. The valence-band top and the gap of 2.64 eV are HSE06's by our DFT code for the crystal's own cell, whose atoms were relaxed likewise, but on a k-mesh and with its symmetry kept. That hardly changed the gap.", "At each structure's end our DFT code searched for a lower electronic state, with the net spin free. The atoms were held in that search, so it can miss a state that is lower only once they have moved. For the states that count it found none more than 0.03 eV lower.", "With r²SCAN, VASP also relaxed the states that are stable or nearly so in a larger supercell, of 96 atoms whose images lie 14.1 Å apart, and corrected them likewise. That changed their energies by −0.15 eV at +2, −0.05 eV at +1, −0.03 eV at 0 and +0.01 eV at −1. HSE06 wasn't run in that cell, and its energies at those charges are given the same changes. A still larger cell might move a level by up to as much again, either way. Any other charge takes the change of the nearest one that was repeated.", "As the Fermi level rises through the gap, the defect's charge goes from +1 to 0, then −1. (+1/0) lies 0.39 eV above the valence-band top and 2.25 eV below the conduction-band bottom. (0/−1) lies 2.07 eV above the valence-band top and 0.57 eV below the conduction-band bottom.", "Counting from the valence-band top, the study from r²SCAN's energies, in the same gap, has (+2/+1) at 0.18 eV; (+1/0) at 0.59 eV; (0/−1) at 2.15 eV.", "At a charge of +1, with two unpaired electrons and 61% of the atoms' spin on one Rh, it has 4 Se at 2.42 Å, where Zn had 4 Se at 2.46 Å. At a charge of 0, with three unpaired electrons and 66% of the atoms' spin on one Rh, it has 4 Se at 2.50 Å, where Zn had 4 Se at 2.46 Å. At a charge of −1, with two unpaired electrons and 76% of the atoms' spin on one Rh, it has 4 Se at 2.49 to 2.57 Å, where Zn had 4 Se at 2.46 Å, and lies 0.3 Å off the site.", "The defect's own relaxation in HSE06 gained 0.04 eV at +3, 0.03 eV at +2, 0.02 eV at +1, 0.01 eV at 0, 0.01 eV at −1, 0.01 eV at −2 and 0.02 eV at −3.", "At a charge of −1 the defect can capture a hole from the valence-band top, which frees 2.07 eV. The atoms then move, by 4.5 amu^½ Å in mass-weighted distance, and give 0.37 eV to phonons, so the emission peaks at 1.70 eV. Of that relaxation, 0.11 eV is the correction for the cell's size, mostly for the ions' polarisation beyond it. The motion and its forces are only those within the cell. By the forces that set off that motion, the phonons' mean energy is 20 meV, and so the Huang–Rhys factor is 18. That makes the band 0.20 eV wide at half its height in the cold, and 0.33 eV at 300 K. The two states' parabolas cross 2.0 eV up, which is the classical barrier to capture without light. Any error in HSE06's gap passes into these energies. Stiff modes rule the phonons' mean energy, so the Huang–Rhys factor is a lower bound. This isn't the light of a transition within Rh's own d or f shells, which wasn't calculated. This hybrid's light, as it's calculated here, wasn't checked against measurement.", "Where Rh has a partly filled d or f shell, its levels are less sure, since its starting structures and spins come from semilocal functionals, and a hybrid too can misplace such a shell.", "HSE06 often makes so wide a gap too narrow, by a few tenths of an eV or, in the widest, by over 2 eV, so levels may lie further from one edge or both than is given, and one just inside the true gap may be missed."], "on DD-RSH-CAM": ["Our DFT code then relaxed the perfect cell and nine of the defect's structures in DD-RSH-CAM, on the same lattice. The perfect cell's atoms moved by up to 0.02 Å, which gained 0.03 eV, and the defect's structures were given the same moves beforehand. The valence-band top and the gap of 3.37 eV are DD-RSH-CAM's by our DFT code for the crystal's own cell, whose atoms were relaxed likewise, but on a k-mesh and with its symmetry kept. That widened the gap by 0.01 eV. DD-RSH-CAM's share of exact exchange falls from 100% at short range to 17% at long range, which is the inverse of the crystal's electronic permittivity, and is half way between at 0.4 Å.", "At each structure's end our DFT code searched for a lower electronic state, with the net spin free. The atoms were held in that search, so it can miss a state that is lower only once they have moved. For the states that count it found none more than 0.03 eV lower.", "With r²SCAN, VASP also relaxed the states that are stable or nearly so in a larger supercell, of 96 atoms whose images lie 14.1 Å apart, and corrected them likewise. That changed their energies by −0.15 eV at +2, −0.05 eV at +1, −0.03 eV at 0 and +0.01 eV at −1. DD-RSH-CAM wasn't run in that cell, and its energies at those charges are given the same changes. A still larger cell might move a level by up to as much again, either way. Any other charge takes the change of the nearest one that was repeated.", "As the Fermi level rises through the gap, the defect's charge goes from +2 to +1, then 0, then −1. (+2/+1) lies 0.03 eV above the valence-band top and 3.34 eV below the conduction-band bottom. (+1/0) lies 0.38 eV above the valence-band top and 3.00 eV below the conduction-band bottom. (0/−1) lies 2.49 eV above the valence-band top and 0.88 eV below the conduction-band bottom.", "Counting from the valence-band top, the study from r²SCAN's energies, in HSE06's gap of 2.6 eV, has (+2/+1) at 0.18 eV; (+1/0) at 0.59 eV; (0/−1) at 2.15 eV. That puts (+2/+1) 2.46 eV, (+1/0) 2.05 eV and (0/−1) 0.49 eV below HSE06's conduction-band bottom.", "At a charge of +1, with two unpaired electrons and 74% of the atoms' spin on one Rh, it has 4 Se at 2.43 Å, where Zn had 4 Se at 2.47 Å. At a charge of +2, with one unpaired electron and 74% of the atoms' spin on one Rh, it has 4 Se at 2.37 Å, where Zn had 4 Se at 2.47 Å. At a charge of 0, with three unpaired electrons and 73% of the atoms' spin on one Rh, it has 4 Se at 2.51 Å, where Zn had 4 Se at 2.47 Å. At a charge of −1, with two unpaired electrons and 82% of the atoms' spin on one Rh, it has 4 Se at 2.52 to 2.59 Å, where Zn had 4 Se at 2.47 Å, and lies 0.3 Å off the site.", "The defect's own relaxation in DD-RSH-CAM gained 0.10 eV at +3, 0.05 eV at +2, 0.02 eV at +1, 0.00 eV at 0, 0.01 eV at −1, 0.02 eV at −2 and 0.04 eV at −3.", "At a charge of −1 the defect can capture a hole from the valence-band top, which frees 2.49 eV. The atoms then move, by 4.4 amu^½ Å in mass-weighted distance, and give 0.38 eV to phonons, so the emission peaks at 2.11 eV. Of that relaxation, 0.12 eV is the correction for the cell's size, mostly for the ions' polarisation beyond it. The motion and its forces are only those within the cell. By the forces that set off that motion, the phonons' mean energy is 21 meV, and so the Huang–Rhys factor is 18. That makes the band 0.21 eV wide at half its height in the cold, and 0.34 eV at 300 K. The two states' parabolas cross 2.9 eV up, which is the classical barrier to capture without light. Any error in DD-RSH-CAM's gap passes into these energies. Stiff modes rule the phonons' mean energy, so the Huang–Rhys factor is a lower bound. This isn't the light of a transition within Rh's own d or f shells, which wasn't calculated. This hybrid's light, as it's calculated here, wasn't checked against measurement.", "Where Rh has a partly filled d or f shell, its levels are less sure, since its starting structures and spins come from semilocal functionals, and a hybrid too can misplace such a shell. That near the valence-band top, and at so high a charge, (+2/+1) may not lie in the gap at all, given the error of the correction for the cell's size."]}, "run_times": ["HSE06 single point, with a search for lower states, in our DFT code, 2 runs (48 atoms): 452 to 703 s each on 8 vCPUs (Intel Xeon).", "HSE06 relaxation, with a search for lower states, in our DFT code, 10 runs (48 atoms): 89 to 1,378 s each on 8 vCPUs (AMD EPYC, Intel Xeon).", "HSE06 band edges of the host in our DFT code, 2 runs (8 atoms): 18 to 49 s each on 16 vCPUs (Intel Xeon).", "HSE06 relaxation of the host's own cell in our DFT code (8 atoms): 14 s on 8 vCPUs (AMD EPYC).", "DD-RSH-CAM single point, with a search for lower states, in our DFT code, 2 runs (48 atoms): 459 to 1,022 s each on 8 vCPUs (Intel Xeon).", "DD-RSH-CAM relaxation, with a search for lower states, in our DFT code, 10 runs (48 atoms): 406 to 1,544 s each on 8 vCPUs (AMD EPYC, Intel Xeon).", "DD-RSH-CAM band edges of the host in our DFT code, 2 runs (8 atoms): 22 to 24 s each on 16 vCPUs (Intel Xeon).", "DD-RSH-CAM relaxation of the host's own cell in our DFT code (8 atoms): 32 s on 8 vCPUs (Intel Xeon).", "HSE06 single point of a reference in our DFT code, 2 runs (1 to 2 atoms): 16 to 20 s each on 8 vCPUs (AMD EPYC).", "r²SCAN single point, with a search for lower states, in our DFT code, 5 runs (48 atoms): 40 to 155 s each on 8 vCPUs (AMD EPYC, Intel Xeon).", "r²SCAN single point of a reference in our DFT code, 2 runs (1 to 2 atoms): 4 to 5 s each on 8 vCPUs (AMD EPYC)."]}